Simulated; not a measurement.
{"formula": "YAcBi2O6", "space_group": "R3", "property": "refractive index and optical absorption", "method": {"name": "r²SCAN with spin–orbit coupling, by independent particles, with the shift that would give HSE06's gap without the coupling, and without excitons, local fields or phonons", "program": "dft", "known_error": "In our tests it missed 15 measured gaps of compounds of Tl, Pb or Bi by 0.4 eV on average, mostly too low, and eight refractive indices were 4% too high."}, "notes": ["Each transition is smeared by 0.1 eV, which limits how well an onset is placed.", "The remaining notes are on the crystal's structure and ground state.", "With spin–orbit coupling a gap in r²SCAN is usually too narrow, so it needn't be nearer the real one than the gap without."], "structure": {"cell": {"a": 6.263, "c": 14.949}, "sites": [["Y", "3a", 0, 0, 0], ["Bi", "3a", 0, 0, 0.214], ["Bi", "3a", 0, 0, 0.7111], ["Ac", "3a", 0, 0, 0.4855], ["O", "9b", 0.0392, 0.2933, 0.6159], ["O", "9b", 0.0778, 0.6688, 0.7811]], "relaxed_in": "r²SCAN", "starting_structure": "a calculated one from the Alexandria database"}, "values": {"refractive_index_at_long_wavelengths": 2.24, "electronic_permittivity": 5.01, "refractive_index_at_589_nm": 2.34, "refractive_index_at_589_nm_by_polarisation": {"across c": 2.35, "along c": 2.3}, "birefringence_at_long_wavelengths": 0.034, "birefringence_at_589_nm": 0.049, "abbe_number": 16, "onset_of_direct_absorption_at_1_per_μm_eV": 3.77, "onset_above_band_gap_eV": 0.07, "onset_of_direct_absorption_at_10_per_μm_eV": 3.88, "direct_absorption_at_589_nm_per_μm": 0, "efficiency_of_an_ideal_solar_cell_0.5_μm_thick_by_direct_absorption_percent": 0.3}, "ground_state": {"method": "r²SCAN", "program": "dft", "energy_above_hull_meV_per_atom": 109, "magnetic_order": "none"}, "notes_on_the_results": {"notes": ["Every transition is moved up by 0.67 eV, which without the coupling would make the least direct gap 4.34 eV, as in HSE06. The coupling narrows r²SCAN's least direct gap by 0.57 eV, to 3.10 eV, which the shift makes 3.77 eV. It narrows r²SCAN's band gap by 0.52 eV, and the same change turns the 4.22 eV in HSE06 into 3.70 eV.", "The polarisations' onsets lie close together: their spread, from where one reaches 1 per μm to where all do, is 0.01 eV.", "Up to 11 eV, the mean ε₂, smoothed by 0.1 eV, has peaks of 4.3 at 4.3 eV, 6.4 at 5.5 eV and 5.2 at 6.8 eV.", "Without the coupling, by the same functional and shift, absorption would reach 1 per μm at 4.34 eV, which is 0.12 eV above its band gap of 4.22 eV; the index at 589 nm would be 2.28; the Abbe number would be 20.7; a film's efficiency would be 0.0%.", "The remaining notes are on the crystal's structure and ground state.", "Without spin–orbit coupling, a wide gap in r²SCAN of an oxide of Bi is typically within about 10% of the measured edge of absorption."]}, "run_times": {"this_property": ["r²SCAN single point (10 atoms, 4×4×4 k-mesh): 13 s on 4 vCPUs (Intel Xeon).", "HSE06 single point with band energies (10 atoms, 3×3×3 k-mesh, bands at 5 k-points): 28 s on 16 vCPUs (Intel Xeon).", "r²SCAN+SOC single point with band energies (10 atoms, 4×4×4 k-mesh, with a search for the band edges over many further k-points): 2.6 min on 16 vCPUs (Intel Xeon).", "r²SCAN+SOC single point with independent-particle optics (10 atoms, 162 k-points, 4,374-point k-mesh for the optics, 104 empty bands): 32 min on 32 vCPUs (Intel Xeon).", "r²SCAN single point with independent-particle optics (10 atoms, 162 k-points, 4,374-point k-mesh for the optics, 52 empty bands): 5.5 min on 16 vCPUs (Intel Xeon).", "r²SCAN single point with independent-particle optics (10 atoms, 98 k-points, 52 empty bands, k·p interpolation between the k-points): 9.0 min on 4 vCPUs (Intel Xeon).", "Together these used 20 vCPU-hours."]}}